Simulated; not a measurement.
{"material": "amorphous SiO₂/largely crystalline HfO₂ with an oxide layer of 50% Ag and 50% Y, at 10.9×10¹⁴ cations/cm²", "family": "thinner and thicker dipole layers between amorphous silica and largely crystalline hafnia", "design": {"dopant": "Ag", "codopant": "Y", "share": 50, "cations": 12}, "added_cations_1e14_per_cm2": {"Ag": 5.44, "Y": 5.44}, "method": "Learned potentials made this structure. NEP89 quenched the two films, and PET-MAD relaxed them, and then, with every mass set to 25 u, melted the middle of the stack at 5000 K, held it at 3200 K for 4.5 ps, cooled it to 1400 K in 9 ps and then to 100 K, and relaxed it. r²SCAN at 500 eV (PAW, Γ point, dipole correction) then relaxed it for up to 12 steps, towards 0.12 eV/Å. Atoms tagged 0 stayed where the potentials put them, and those tagged 2 moved as one body. The undoped stacks' and crystalline oxides' values were calculated beforehand in the DFT code, with the same PAW files. A threshold shift is the vacuum step of a blank, which is the same stack with a layer of HfO₂, less this stack's. The blank's layer has as many cations as this one. What HSE06 adds to the blank is taken from a blank with eight. No cell was tested for whether bonds still join the silica to the hafnia.", "check_against_measurements": "At this dose the method failed its check. With La, Al and Y, mean shifts from the blank were 0.37 V off, where predicting no shift gives 0.29, though the three came out in the measured order. From the stack with no layer, which wasn't the check's zero, they were 0.20 V off. The measured values were interpolated or scaled from other doses, and the other elements and quantities are unchecked at this one. No measured shift was compared for Ag. Measured with Y alone, in other stacks: −0.14 V for 0.1 nm of its oxide, and −0.22 V for 0.7 nm (Zheng et al., IEEE Transactions on Electron Devices, 2022).", "limits": "There is no silicon channel, gate metal or fixed charge, and the layer was put at the interface by hand. The potentials have no explicit long-range electrostatics. PET-MAD's energies favour large dipoles more than r²SCAN's do, so it probably exaggerates differences between layers. The slab's free faces can set its gap. The melt's height is fixed by an assumed volume for each oxide, which the added thickness mostly repeats.", "note": "This is one small glass. Its step scatters from glass to glass by 0.6 to 1.2 V, depending on the layer, so only the mean of many is a prediction. A state's shares are as the DFT code divides it among the atoms, and another division would give other shares.", "zero_of_the_shifts": "The blank only adds HfO₂ to HfO₂, which should shift nothing, yet its vacuum step lies 0.41 ± 0.05 V from that of the stack with no layer, for an unknown cause. So the zero of these shifts is unsure by about that much, and those from the blank were mostly more negative than the measured ones.", "threshold_shift_of_all_cells_V": {"mean": -1.019, "standard_error": 0.088, "cells": 117, "mean_from_the_stack_with_no_layer": -0.579}, "r2SCAN": {"vacuum_step_hafnia_less_silica_eV": -0.551, "slab_gap_eV": 2.137, "highest_filled_state_shares": {"O": 0.46, "Si": 0.0, "Hf": 0.01, "Y": 0.02, "Ag": 0.51}, "lowest_empty_state_shares": {"O": 0.46, "Si": 0.08, "Hf": 0.0, "Y": 0.01, "Ag": 0.46}, "threshold_shift_V": -1.339, "largest_force_left_eV_per_angstrom": 0.118, "dopants": {"Ag": {"effective_coordination_number": 3.0, "oxygen_bond_angstrom": 2.338, "share_of_its_oxygens_on_Si": 0.74, "share_of_its_oxygens_on_Hf": 0.21}, "Y": {"effective_coordination_number": 4.91, "oxygen_bond_angstrom": 2.24, "share_of_its_oxygens_on_Si": 0.38, "share_of_its_oxygens_on_Hf": 0.58}}, "Si_O_Si_bridges": 42, "oxygens_on_one_Si": 12, "O_O_bonds": 0}, "structure_from_the_learned_potentials": {"cell_angstrom": [10.5, 10.5, 30.0], "elements": "O Si O O O O O O Si Si O O O Si O O O Si O O Si O O O Si Si O Si Si Si Si O O O O O O Si Si O Si O Si O O O O O Si Si O O O Si O O O Si O O Si O Si O O Si Si O O O O O Hf O O O Hf O O O O O O O O O Hf O Hf O O O O O O O Hf O O O O O Hf O Hf O O O Hf O Hf Hf Hf O O O Hf O Hf Hf O O O Hf Hf O Hf O Hf O O Hf O O O Hf O Hf Hf Hf O Hf O O O O O O Y Y O Y Y Ag Y Ag Ag Ag Ag O Y O O O Ag O O O", "tags": "110000110001111101010001101100011000100010010101110001001001010101101000212111222211222212122122111221111212222212121111211221222122111112122111111111111111111111111111", "positions_angstrom": [[9.848, 4.011, 12.568], [2.456, 1.036, 9.56], [7.84, 9.416, 5.793], [8.157, 5.403, 7.582], [1.144, 0.239, 6.04], [3.814, 4.537, 5.78], [4.629, 0.982, 12.127], [6.34, 0.518, 10.177], [5.002, 1.686, 6.316], [2.759, 5.348, 6.743], [5.724, 2.92, 5.57], [1.854, 8.03, 14.789], [3.878, 0.235, 9.145], [1.525, 9.453, 15.545], [6.434, 6.938, 13.368], [7.2, 9.133, 14.664], [7.448, 3.324, 9.091], [9.001, 4.883, 11.521], [1.737, 1.59, 8.162], [3.306, 6.958, 12.893], [8.158, 5.497, 5.955], [0.932, 2.723, 5.842], [3.029, 6.828, 6.162], [9.436, 4.786, 9.953], [9.742, 7.918, 11.787], [9.995, 9.21, 8.846], [9.806, 8.488, 10.282], [0.087, 4.55, 13.965], [6.322, 9.556, 6.359], [4.019, 7.942, 6.777], [8.679, 4.283, 8.633], [5.394, 2.964, 10.721], [9.23, 6.407, 11.875], [1.177, 5.092, 6.642], [6.14, 9.698, 7.977], [0.122, 8.522, 5.797], [1.174, 5.686, 13.57], [4.744, 5.787, 8.639], [5.435, 4.437, 6.024], [9.903, 0.354, 8.895], [7.025, 8.404, 13.214], [5.652, 0.36, 5.699], [0.051, 3.935, 6.42], [5.575, 5.422, 9.979], [9.838, 3.474, 7.814], [7.426, 4.439, 11.519], [8.956, 8.503, 7.833], [1.621, 0.052, 10.491], [1.793, 7.161, 13.418], [6.455, 4.043, 10.287], [4.578, 7.365, 8.214], [5.369, 8.294, 5.945], [9.338, 4.465, 5.466], [6.158, 0.403, 11.835], [8.583, 6.984, 5.555], [2.973, 9.179, 6.687], [0.878, 3.284, 14.594], [1.333, 9.26, 6.644], [5.412, 1.902, 7.861], [2.924, 2.313, 10.506], [9.041, 8.372, 6.211], [2.434, 9.576, 16.876], [1.845, 1.586, 6.542], [6.037, 9.307, 12.208], [5.596, 4.886, 7.586], [4.115, 2.47, 11.598], [5.44, 0.474, 8.826], [3.397, 1.702, 6.133], [0.736, 8.005, 12.435], [3.217, 5.222, 8.326], [0.969, 8.95, 8.2], [6.674, 5.241, 5.325], [6.363, 7.894, 24.248], [9.233, 9.696, 20.959], [10.319, 6.156, 24.622], [1.125, 6.098, 20.69], [8.117, 9.767, 19.072], [6.608, 3.372, 17.974], [2.261, 9.652, 24.669], [5.066, 9.644, 24.618], [2.58, 4.397, 22.845], [10.36, 4.408, 22.658], [3.966, 7.988, 18.949], [1.162, 2.657, 20.654], [2.262, 6.146, 24.663], [7.835, 0.898, 22.857], [6.361, 0.895, 24.245], [7.507, 9.648, 24.675], [10.491, 4.385, 20.467], [10.366, 0.899, 22.661], [9.212, 1.057, 19.013], [10.312, 2.659, 24.612], [2.585, 0.897, 22.854], [2.966, 2.544, 17.037], [5.116, 7.889, 22.66], [7.838, 7.902, 22.864], [2.55, 9.605, 18.829], [1.297, 0.904, 18.738], [1.325, 9.691, 20.627], [5.109, 4.394, 22.652], [2.255, 2.651, 24.664], [3.835, 0.837, 19.054], [5.091, 0.995, 20.568], [7.92, 6.451, 17.25], [4.907, 3.549, 16.727], [10.368, 7.913, 22.669], [3.82, 2.651, 20.933], [7.832, 4.403, 22.852], [3.7, 6.146, 23.135], [7.503, 2.648, 24.663], [8.95, 6.152, 23.148], [1.112, 4.4, 24.242], [2.547, 2.527, 19.016], [5.115, 0.89, 22.657], [4.044, 4.241, 18.771], [5.065, 6.14, 24.614], [5.135, 7.776, 20.506], [8.898, 4.417, 19.024], [0.162, 7.948, 20.491], [8.021, 6.43, 19.229], [5.06, 2.647, 24.611], [6.375, 2.817, 20.734], [9.312, 8.036, 18.902], [1.118, 7.902, 24.252], [1.112, 0.901, 24.246], [3.913, 6.093, 20.98], [3.701, 9.647, 23.14], [7.508, 6.145, 24.673], [8.945, 2.652, 23.138], [9.149, 6.232, 20.96], [10.317, 9.66, 24.632], [3.696, 2.648, 23.134], [9.146, 2.688, 21.02], [6.88, 8.278, 19.721], [7.794, 9.864, 17.125], [7.827, 2.559, 19.376], [6.292, 5.878, 20.087], [6.358, 4.396, 24.24], [0.127, 0.896, 20.514], [8.954, 9.652, 23.152], [2.586, 7.9, 22.857], [5.094, 4.349, 20.515], [1.918, 0.266, 14.619], [1.379, 7.909, 18.839], [4.321, 9.626, 21.025], [3.639, 4.499, 15.436], [10.438, 9.416, 15.884], [1.263, 4.301, 18.761], [2.877, 2.352, 14.813], [8.093, 4.35, 16.389], [8.57, 8.674, 12.608], [4.831, 5.4, 13.857], [7.089, 0.856, 15.269], [3.653, 8.923, 11.812], [8.654, 8.204, 16.107], [10.326, 1.204, 16.754], [1.585, 0.179, 12.545], [8.252, 1.265, 7.859], [0.8, 3.908, 16.712], [7.315, 1.071, 12.708], [2.572, 6.128, 19.079], [6.721, 0.668, 19.504], [6.178, 4.595, 15.485], [5.169, 1.911, 15.6], [9.083, 0.818, 11.018], [8.489, 2.22, 16.02], [3.861, 3.404, 12.872], [9.544, 5.212, 14.998]]}, "structure_after_r2SCAN": {"cell_angstrom": [10.5, 10.5, 30.0], "elements": "O Si O O O O O O Si Si O O O Si O O O Si O O Si O O O Si Si O Si Si Si Si O O O O O O Si Si O Si O Si O O O O O Si Si O O O Si O O O Si O O Si O Si O O Si Si O O O O O Hf O O O Hf O O O O O O O O O Hf O Hf O O O O O O O Hf O O O O O Hf O Hf O O O Hf O Hf Hf Hf O O O Hf O Hf Hf O O O Hf Hf O Hf O Hf O O Hf O O O Hf O Hf Hf Hf O Hf O O O O O O Y Y O Y Y Ag Y Ag Ag Ag Ag O Y O O O Ag O O O", "tags": "110000110001111101010001101100011000100010010101110001001001010101101000212111222211222212122122111221111212222212121111211221222122111112122111111111111111111111111111", "positions_angstrom": [[9.846, 4.099, 12.453], [2.449, 1.024, 9.525], [7.84, 9.416, 5.793], [8.157, 5.403, 7.582], [1.144, 0.239, 6.04], [3.814, 4.537, 5.78], [4.526, 1.109, 12.082], [6.303, 0.59, 10.148], [5.002, 1.686, 6.316], [2.759, 5.348, 6.743], [5.724, 2.92, 5.57], [1.757, 8.184, 14.77], [3.868, 0.229, 9.109], [1.396, 9.662, 15.419], [6.3, 7.035, 13.179], [6.996, 9.278, 14.517], [7.448, 3.324, 9.091], [8.929, 4.961, 11.48], [1.737, 1.59, 8.162], [3.148, 7.204, 12.758], [8.158, 5.497, 5.955], [0.932, 2.723, 5.842], [3.029, 6.828, 6.162], [9.39, 4.886, 9.922], [9.584, 7.99, 11.774], [9.995, 9.21, 8.846], [9.772, 8.477, 10.254], [0.037, 4.671, 13.846], [6.322, 9.556, 6.359], [4.019, 7.942, 6.777], [8.679, 4.283, 8.633], [5.297, 3.017, 10.593], [9.057, 6.486, 11.873], [1.177, 5.092, 6.642], [6.14, 9.698, 7.977], [0.122, 8.522, 5.797], [1.122, 5.822, 13.478], [4.744, 5.787, 8.639], [5.435, 4.437, 6.024], [9.903, 0.354, 8.895], [6.836, 8.518, 13.093], [5.652, 0.36, 5.699], [0.051, 3.935, 6.42], [5.589, 5.466, 9.971], [9.838, 3.474, 7.814], [7.389, 4.416, 11.496], [8.956, 8.503, 7.833], [1.649, -0.035, 10.405], [1.671, 7.332, 13.385], [6.428, 4.054, 10.257], [4.578, 7.365, 8.214], [5.369, 8.294, 5.945], [9.338, 4.465, 5.466], [6.024, 0.479, 11.786], [8.583, 6.984, 5.555], [2.973, 9.179, 6.687], [0.775, 3.382, 14.461], [1.333, 9.26, 6.644], [5.412, 1.902, 7.861], [2.832, 2.329, 10.441], [9.041, 8.372, 6.211], [2.296, 9.913, 16.726], [1.845, 1.586, 6.542], [5.832, 9.394, 12.094], [5.596, 4.886, 7.586], [4.027, 2.572, 11.509], [5.427, 0.48, 8.802], [3.397, 1.702, 6.133], [0.527, 8.151, 12.493], [3.217, 5.222, 8.326], [0.969, 8.95, 8.2], [6.674, 5.241, 5.325], [6.058, 8.293, 23.969], [8.948, 10.071, 20.681], [10.015, 6.554, 24.342], [0.836, 6.496, 20.412], [7.844, 10.147, 18.837], [6.377, 3.732, 17.737], [1.956, 10.05, 24.389], [4.761, 10.042, 24.338], [2.275, 4.795, 22.565], [10.056, 4.806, 22.379], [3.721, 8.334, 18.682], [0.872, 3.04, 20.404], [1.957, 6.544, 24.383], [7.531, 1.296, 22.578], [6.057, 1.293, 23.965], [7.203, 10.046, 24.395], [10.22, 4.774, 20.206], [10.062, 1.297, 22.382], [8.952, 1.434, 18.744], [10.007, 3.057, 24.333], [2.281, 1.295, 22.574], [2.748, 2.855, 16.825], [4.812, 8.287, 22.38], [7.534, 8.3, 22.584], [2.349, 9.99, 18.689], [1.065, 1.262, 18.524], [1.044, 10.071, 20.423], [4.804, 4.792, 22.372], [1.951, 3.049, 24.384], [3.611, 1.244, 18.783], [4.822, 1.398, 20.304], [7.669, 6.734, 16.978], [4.666, 3.867, 16.515], [10.064, 8.311, 22.389], [3.529, 3.048, 20.661], [7.528, 4.801, 22.572], [3.395, 6.544, 22.856], [7.198, 3.046, 24.384], [8.646, 6.55, 22.868], [0.807, 4.798, 23.962], [2.284, 2.905, 18.779], [4.81, 1.289, 22.377], [3.792, 4.627, 18.494], [4.76, 6.538, 24.334], [4.87, 8.144, 20.234], [8.646, 4.787, 18.778], [-0.128, 8.333, 20.216], [7.739, 6.789, 18.951], [4.756, 3.045, 24.331], [6.087, 3.209, 20.467], [9.034, 8.402, 18.575], [0.813, 8.3, 23.972], [0.808, 1.299, 23.967], [3.624, 6.478, 20.701], [3.397, 10.046, 22.861], [7.203, 6.543, 24.393], [8.641, 3.05, 22.859], [8.856, 6.636, 20.683], [10.013, 10.058, 24.353], [3.392, 3.046, 22.854], [8.863, 3.072, 20.761], [6.614, 8.644, 19.448], [7.558, 10.228, 16.889], [7.567, 2.926, 19.139], [5.999, 6.261, 19.79], [6.053, 4.794, 23.96], [-0.143, 1.28, 20.252], [8.65, 10.05, 22.873], [2.282, 8.298, 22.577], [4.81, 4.742, 20.245], [1.789, 0.428, 14.435], [1.119, 8.327, 18.608], [3.986, 10.011, 20.707], [3.42, 4.783, 15.223], [10.304, 9.653, 15.696], [1.025, 4.687, 18.538], [2.756, 2.478, 14.656], [7.861, 4.627, 16.128], [8.374, 8.809, 12.457], [4.626, 5.602, 13.643], [6.844, 1.084, 15.086], [3.366, 9.016, 11.447], [8.489, 8.521, 16.003], [10.09, 1.508, 16.451], [1.361, 0.272, 12.423], [8.191, 1.258, 8.023], [0.576, 4.213, 16.522], [7.186, 1.15, 12.644], [2.298, 6.529, 18.791], [6.468, 1.039, 19.291], [5.961, 4.833, 15.232], [4.945, 2.182, 15.424], [9.053, 0.774, 11.122], [8.216, 2.498, 15.743], [3.736, 3.565, 12.712], [9.468, 5.348, 14.836]]}, "run_times": ["melt and quench of 2 cells with the learned potential PET-MAD, 64 runs (168 atoms): 2,908 to 5,626 s each on 4 vCPUs (AMD EPYC, Intel Xeon).", "r²SCAN relaxation, 120 runs (168 atoms): 112 to 866 s each on 16 vCPUs (AMD EPYC, Intel Xeon).", "HSE06 single point, 4 runs (168 atoms): 666 to 1,757 s each on 16 vCPUs (AMD EPYC, Intel Xeon)."]}